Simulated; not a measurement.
{"formula": "SrSmCuTe3", "space_group": "Cmcm", "property": "effective masses", "method": {"name": "r²SCAN+rVV10 without spin–orbit coupling or phonons, as the bare bands' conductivity masses, averaged over each edge's carriers at 300 K", "program": "Our DFT code and BoltzTraP2 26.3.1", "known_error": "We have no test with 4f electrons in the core, and in our tests against HSE06 with spin–orbit coupling, r²SCAN's mean masses were 8% off for the electrons of 12 semiconductors and 13% off for the holes of nine, which were mostly too light."}, "notes": ["A carrier's mass is the harmonic mean over directions.", "The distance to the next band is the least at one k-point, among the states within 0.1 eV of the edge.", "Spin–orbit coupling on its heavy atoms can change the masses markedly.", "Real 4f levels, which are left out, can lie within the gap, and then take the place of a band edge.", "Coordinates of k are in the reciprocal axes of the conventional cell.", "The remaining notes are on the crystal's structure and ground state.", "Sm is calculated as trivalent, with its 4f electrons held in the core, so their moment and levels are left out. Its PAW file is pslibrary's, regenerated with an added f projector that was set by agreement with VASP.", "Sm's empty 4f level may really lie below the conduction band, and narrow the gap.", "r²SCAN+rVV10 puts Cu's and Ag's filled d levels too high, so such a compound's gap is typically 0.6 to 1.1 eV too narrow, and can close.", "With spin–orbit coupling a gap in r²SCAN+rVV10 is usually too narrow, so it needn't be nearer the real one than the gap without.", "The ground state's values with spin–orbit coupling are our DFT code's without it, plus the changes that VASP finds in r²SCAN, since our DFT code can't add it with our PAW files that hold 4f electrons in the core."], "caution": "The crystal's structure or ground state is in some doubt; see the notes after the results.", "values": {"electron_mass_mₑ": 0.54, "electron_masses_by_direction_mₑ": {"along a": 0.29, "along c": 0.93, "along b": 0.99}, "electron_density_of_states_mass_mₑ": 0.66, "effective_density_of_conduction_states_at_300_K_per_cm3": 1.4e+19, "conduction_bottom_at": "zone-boundary point k = (0, 1, 0)", "distance_to_the_next_conduction_band_eV": 0.26, "hole_mass_mₑ": 0.56, "hole_masses_by_direction_mₑ": {"along c": 0.36, "along a": 0.59, "along b": 1.2}, "hole_density_of_states_mass_mₑ": 0.77, "effective_density_of_valence_states_at_300_K_per_cm3": 1.7e+19, "valence_top_at": "Γ", "distance_to_the_next_valence_band_eV": 0.0}, "structure": {"cell": {"a": 4.355, "b": 14.455, "c": 11.468}, "sites": [["Sr", "4c", 0, 0.2467, 0.25], ["Sm", "4a", 0, 0, 0], ["Cu", "4c", 0, 0.5292, 0.25], ["Te", "4c", 0, 0.9208, 0.25], ["Te", "8f", 0, 0.3572, 0.5699]], "relaxed_in": "r²SCAN+rVV10", "starting_structure": "a calculated one, made by putting other elements into a structure from the Materials Project or the Crystallography Open Database and relaxing it with the learned potential PET-OMat"}, "ground_state": {"method": "r²SCAN+rVV10", "program": "our DFT code", "energy_above_hull_meV_per_atom": 0, "magnetic_order_without_4f_moments": "none"}, "notes_on_the_results": {"notes": ["The remaining notes are on the crystal's structure and ground state.", "The ground state's band edges weren't searched for again with spin–orbit coupling, so its gap with that may be too wide."]}, "run_times": {"this_property": ["Our DFT code, r²SCAN+rVV10 single point with band energies, 6 runs (12 atoms, 80 k-points): from 17 s (bands at 40 k-points) to 47 s (bands at 320 k-points) on 16 vCPUs (Intel Xeon), summing to 2.6 min.", "BoltzTraP2, band interpolation and Boltzmann transport (12 atoms, 6 bands, 412 irreducible k-points): 17 s on 4 vCPUs (AMD EPYC).", "Together these used 43 vCPU-minutes."]}}